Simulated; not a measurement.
{"formula": "UHBrCl", "space_group": "R3m", "property": "orbital make-up of the electronic states", "method": {"name": "r²SCAN+rVV10, with Löwdin's projections of the states", "program": "our DFT code", "known_error": "In our tests on 61 crystals, our DFT code and VASP agreed within 0.05 eV on a centre and 1 point on a share nine times in ten, but another choice of orbitals often changes a share by 10 to 60% of itself, and typically moves a centre by 0.1 eV, or by 0.3 for an early metal's d and 0.7 for a metal's p."}, "notes": ["Our DFT code projects the states on free atoms' orbitals, made orthogonal by Löwdin's method, and our own script averages over energy, so counts and shares are approximate.", "A shell's centre is the mean energy of the middle 80% of its filled states, over all its element's atoms, and its marks are the means around their 10% and 90% points. Its count includes its share of the bonds, so a formally empty shell has one too.", "Energies are from the valence-band top, and states are counted down to −12 eV, or −17 for U 6d, Br 4p and Cl 3p. A shell may have gaps between its marks, so its centre is a mean and needn't be a level. Weight in a distant band can pull a mark far out, and the centre too.", "In reality the 5f states of U are much changed by spin–orbit coupling and by correlation, which are left out, so their figures are only a rough guide.", "The shares of the highest filled and the lowest empty state are means over any states that are degenerate with them. Those within 0.3 eV can differ, since a flatter band nearby can outweigh that state.", "The rest of the states lies in shells that aren't named, such as most elements' outer s, or in no orbital, as between the atoms. Most metals' empty p shells aren't projected on, so their neighbours' counts and shares take in part of that weight.", "The d shell of U is wide enough to take in part of the neighbours' states, so its weight in the filled states can be too high.", "These states are calculated without spin–orbit coupling, which would split Br 4p.", "The remaining notes are on the crystal's structure and ground state.", "A partly filled 5f shell has several states in r²SCAN, and a calculation can end in one that is up to 0.1 eV per atom above the lowest, with another gap and another ranking of the magnetic orders.", "The ground state's moments on uranium are the spins alone, without the orbital moments that spin–orbit coupling brings. The real moments on uranium, and their order, may be quite different, or they may vanish.", "r²SCAN puts the filled 5f levels of uranium too high and the empty ones too low, so the real gap may be much wider than r²SCAN's, as it was by 1.5 to 2 eV in our tests of three dioxides.", "With spin–orbit coupling a gap in r²SCAN+rVV10 is usually too narrow, so it needn't be nearer the real one than the gap without.", "r²SCAN+rVV10 can choose the wrong magnetic order, or give one to a crystal that really has none."], "values": {"filled_shells": {"U 6d": {"electrons_per_atom": 1.8, "centre_eV": -5.06, "lower_mark_eV": null, "upper_mark_eV": -3.0}, "U 5f": {"electrons_per_atom": 3.2, "centre_eV": -0.34, "lower_mark_eV": -2.7, "upper_mark_eV": -0.1}, "H 1s": {"electrons_per_atom": 1.1, "centre_eV": -4.49, "lower_mark_eV": -6.6, "upper_mark_eV": -3.6}, "Br 4p": {"electrons_per_atom": 5.2, "centre_eV": -4.47, "lower_mark_eV": -5.7, "upper_mark_eV": -3.8}, "Cl 3p": {"electrons_per_atom": 5.3, "centre_eV": -5.4, "lower_mark_eV": -6.4, "upper_mark_eV": -4.3}}, "shares_within_0.3_eV_of_the_valence_band_top_percent": {"U 5f": 93, "U 6d": 3, "Br 4p": 2, "Cl 3p": 1}, "shares_within_0.3_eV_of_the_conduction_band_bottom_percent": {"U 5f": 82, "U 6d": 12, "Cl 3p": 2, "Br 4p": 2, "the rest": 3}, "shares_of_the_highest_filled_state_percent": {"U 5f": 91, "U 6d": 3, "Br 4p": 2, "Cl 3p": 1, "H 1s": 1, "the rest": 1}, "shares_of_the_lowest_empty_state_percent": {"U 6d": 48, "U 5f": 32, "Cl 3p": 4, "Br 4p": 3, "the rest": 13}}, "structure": {"cell": {"a": 3.943, "c": 20.228}, "sites": [["U", "3a", 0, 0, 0], ["H", "3a", 0, 0, 0.3347], ["Br", "3a", 0, 0, 0.7644], ["Cl", "3a", 0, 0, 0.5792]], "relaxed_in": "r²SCAN+rVV10", "starting_structure": "a calculated one from the Alexandria database"}, "ground_state": {"method": "r²SCAN+rVV10", "program": "our DFT code", "energy_above_hull_meV_per_atom": 10, "magnetic_order": "antiferromagnetic"}, "notes_on_the_results": {"notes": ["Part of U 6d lies far down, among the s bands, which pull its lower mark down to −8.7 eV, so that isn't given as a value."]}, "run_times": {"this_property": ["Our DFT code, r²SCAN+rVV10 single point with density of states (16 atoms, 4×4×4 k-mesh, 567-point k-mesh for the density of states, spin-polarised): 11 min on 16 vCPUs (Intel Xeon)."]}}